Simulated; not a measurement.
{"material": "amorphous SiO₂/largely crystalline HfO₂ with an oxide layer of 75% Pa and 25% In", "family": "dipole layers between amorphous silica and largely crystalline hafnia", "design": {"dopant": "In", "codopant": "Pa", "share": 75}, "added_cations_1e14_per_cm2": {"In": 1.81, "Pa": 5.44}, "method": "Learned potentials made this structure. NEP89 quenched the two films, and PET-MAD relaxed them, and then, with every mass set to 25 u, melted the middle of the stack at 5000 K, held it at 3200 K for 4.5 ps, cooled it to 1400 K in 9 ps and then to 100 K, and relaxed it. r²SCAN at 500 eV (PAW, Γ point, dipole correction) then relaxed it for up to 12 steps, towards 0.12 eV/Å. Atoms tagged 0 stayed where the potentials put them, and those tagged 2 moved as one body. The undoped stacks' and crystalline oxides' values were calculated beforehand in the DFT code, with the same PAW files. A threshold shift is the vacuum step of a blank, which is the same stack with a layer of HfO₂, less this stack's.", "check_against_measurements": "This method missed its check: for six elements, differences between mean shifts were 0.32 V off, where 0.25 was allowed and predicting no change gives 0.44. That supports a large change's direction, and not its size. The other quantities are unchecked. No measured shift was compared for In. No measured shift was compared for Pa.", "limits": "There is no silicon channel, gate metal or fixed charge, and the layer was put at the interface by hand. The potentials have no explicit long-range electrostatics. PET-MAD's energies favour large dipoles more than r²SCAN's do, so it probably exaggerates differences between layers. The slab's free faces can set its gap. The melt's height is fixed by an assumed volume for each oxide, which the added thickness mostly repeats.", "note": "This is one small glass. Its step scatters from glass to glass by 0.6 to 1.2 V, depending on the layer, so only the mean of many is a prediction. A state's shares are as the DFT code divides it among the atoms, and another division would give other shares.", "zero_of_the_shifts": "The blank only adds HfO₂ to HfO₂, which should shift nothing, yet its vacuum step lies 0.26 ± 0.05 V from that of the stack with no layer, for an unknown cause. So the zero of these shifts is unsure by about that much, and those from the blank were mostly more negative than the measured ones. This layer's mean shift is negative from the blank and positive from the stack with no layer, so the calculation doesn't show which way it moves a threshold.", "threshold_shift_of_all_cells_V": {"mean": -0.176, "standard_error": 0.06, "cells": 127, "mean_from_the_stack_with_no_layer": 0.085}, "r2SCAN": {"vacuum_step_hafnia_less_silica_eV": -1.056, "slab_gap_eV": 2.768, "highest_filled_state_shares": {"O": 0.94, "Si": 0.0, "Hf": 0.05, "In": 0.0, "Pa": 0.01}, "lowest_empty_state_shares": {"O": 0.1, "Si": 0.0, "Hf": 0.01, "In": 0.0, "Pa": 0.89}, "threshold_shift_V": -0.583, "largest_force_left_eV_per_angstrom": 0.118, "dopants": {"In": {"effective_coordination_number": 4.86, "oxygen_bond_angstrom": 2.1, "share_of_its_oxygens_on_Si": 0.2, "share_of_its_oxygens_on_Hf": 0.6}, "Pa": {"effective_coordination_number": 5.5, "oxygen_bond_angstrom": 2.191, "share_of_its_oxygens_on_Si": 0.25, "share_of_its_oxygens_on_Hf": 0.64}}, "Si_O_Si_bridges": 42, "oxygens_on_one_Si": 12, "O_O_bonds": 0}, "HSE06_on_that_structure": {"vacuum_step_hafnia_less_silica_eV": -1.109, "slab_gap_eV": 4.218}, "structure_from_the_learned_potentials": {"cell_angstrom": [10.5, 10.5, 30.0], "elements": "O O Si O Si O Si O O O O Si O Si O O Si O O O O O O Si O O O O Si O O O Si Si Si O O Si O O Si O Si O O Si Si O O Si O Si Si O Si Si O O O O O O O O O O O Si O O Si Si O O Hf Hf O O O Hf Hf O O O O Hf Hf O Hf O Hf Hf O O O O O O O Hf Hf O O O O O O O O O Hf Hf O O O Hf Hf O O Hf O Hf O O O O Hf O Hf Hf O Hf Hf O O O O O Hf O Hf O O O In O O Pa O O O O O O O In O O O Pa O O Pa Pa O O Pa Pa O O", "tags": "00001100111011010101000000110000100001011011001110101111010001100100101011122122111212212221211121221111211112211212122221222111222112221212122111111111111111111111111111", "positions_angstrom": [[2.664, 7.051, 7.649], [5.564, 3.476, 8.12], [6.219, 0.589, 7.15], [2.446, 10.055, 9.06], [5.272, 2.488, 11.477], [7.469, 10.024, 10.663], [6.163, 3.412, 6.62], [1.375, 8.033, 5.616], [1.339, 9.803, 16.796], [6.785, 6.59, 10.272], [10.448, 7.988, 12.202], [8.824, 4.387, 7.438], [5.443, 5.965, 12.515], [4.858, 0.78, 13.724], [7.292, 1.156, 8.262], [1.154, 3.586, 12.87], [5.41, 6.345, 6.126], [4.187, 6.871, 10.098], [6.736, 7.254, 5.817], [0.056, 10.099, 10.286], [0.376, 8.959, 7.868], [8.032, 5.595, 8.118], [9.531, 3.603, 8.678], [0.558, 3.048, 8.7], [3.46, 4.846, 8.698], [6.916, 9.828, 6.416], [4.002, 4.928, 15.426], [8.31, 1.973, 10.426], [0.179, 8.973, 6.269], [4.008, 6.889, 5.432], [3.392, 2.081, 8.72], [5.607, 4.732, 5.802], [0.419, 4.038, 11.547], [7.649, 8.38, 6.608], [3.836, 6.4, 8.576], [9.908, 4.815, 6.297], [5.872, 1.86, 6.153], [1.29, 8.315, 16.202], [5.21, 6.528, 7.725], [1.328, 7.84, 10.01], [8.22, 2.743, 11.852], [7.77, 8.082, 8.218], [5.445, 6.879, 11.166], [9.339, 6.961, 10.016], [9.162, 8.438, 5.97], [3.307, 0.58, 8.098], [7.965, 6.804, 9.196], [7.883, 8.73, 12.836], [4.301, 1.853, 12.616], [0.934, 4.253, 6.192], [2.099, 6.565, 20.951], [4.21, 3.451, 8.984], [7.205, 0.956, 9.869], [5.723, 1.346, 10.403], [1.048, 9.274, 9.299], [6.681, 9.446, 12.018], [0.987, 2.714, 5.57], [4.495, 3.564, 10.584], [1.383, 4.032, 7.721], [1.86, 5.415, 5.558], [4.829, 0.07, 7.846], [0.925, 3.11, 10.27], [5.027, 7.882, 17.809], [2.594, 0.757, 6.643], [7.766, 3.491, 6.638], [6.202, 0.209, 12.933], [0.278, 0.039, 5.763], [2.464, 6.873, 6.029], [5.494, 8.454, 11.646], [0.528, 1.597, 7.952], [0.204, 7.068, 10.893], [1.073, 1.298, 6.422], [2.604, 1.388, 18.937], [7.338, 1.89, 17.126], [3.544, 5.344, 20.472], [2.499, 8.718, 24.147], [1.029, 8.721, 22.754], [2.546, 8.802, 19.428], [9.0, 8.729, 22.546], [2.501, 1.716, 24.146], [1.053, 7.072, 19.368], [1.095, 7.1, 17.304], [10.276, 3.383, 20.919], [1.354, 10.469, 24.568], [4.834, 0.154, 20.773], [2.5, 5.214, 24.144], [10.417, 3.467, 23.031], [4.081, 10.003, 14.278], [7.754, 5.22, 24.131], [3.798, 6.967, 24.517], [5.163, 6.968, 23.041], [1.109, 3.266, 19.048], [3.797, 10.467, 24.522], [4.992, 3.659, 20.951], [2.836, 7.794, 15.745], [2.519, 3.493, 20.413], [9.0, 1.718, 22.549], [5.368, 1.689, 14.988], [1.032, 5.217, 22.748], [5.161, 10.468, 23.044], [9.086, 5.02, 20.396], [0.205, 5.134, 19.118], [8.291, 7.672, 17.086], [2.926, 5.853, 18.596], [3.746, 8.722, 22.561], [10.291, 10.444, 20.954], [9.735, 2.506, 15.29], [9.824, 6.93, 20.811], [2.53, 1.702, 15.406], [6.276, 8.719, 22.748], [5.164, 3.467, 23.041], [7.05, 3.619, 18.162], [7.454, 5.545, 19.359], [6.278, 1.716, 22.754], [7.809, 0.135, 20.182], [10.419, 6.968, 23.03], [8.792, 8.922, 20.414], [9.051, 6.972, 24.499], [6.607, 10.466, 24.566], [7.753, 8.72, 24.133], [9.004, 5.22, 22.546], [9.342, 4.484, 15.572], [1.353, 3.468, 24.568], [9.049, 10.471, 24.51], [3.75, 1.715, 22.56], [10.245, 8.706, 19.055], [4.626, 8.889, 15.858], [7.911, 3.185, 19.94], [7.755, 1.717, 24.137], [10.415, 10.471, 23.034], [3.798, 3.464, 24.517], [2.402, 5.525, 16.577], [9.066, 1.585, 20.437], [6.278, 5.22, 22.747], [6.608, 3.472, 24.562], [1.356, 6.966, 24.562], [4.898, 6.887, 20.811], [9.048, 3.47, 24.502], [6.8, 6.897, 18.045], [3.75, 5.214, 22.561], [4.038, 2.036, 20.344], [1.032, 1.719, 22.752], [6.609, 6.97, 24.561], [5.856, 7.357, 15.196], [1.087, 10.325, 18.778], [7.358, 3.635, 14.855], [6.778, 9.764, 15.598], [5.947, 5.319, 14.645], [2.26, 3.592, 17.413], [4.383, 10.382, 17.221], [8.792, 4.23, 17.377], [9.272, 3.956, 11.788], [8.658, 1.599, 12.914], [0.978, 0.442, 13.014], [6.205, 5.156, 17.055], [0.958, 2.117, 14.209], [0.061, 8.084, 15.152], [8.186, 6.04, 14.718], [9.186, 10.289, 14.641], [3.792, 1.89, 16.897], [0.757, 4.979, 15.624], [10.411, 1.649, 18.861], [8.372, 8.251, 15.082], [9.866, 10.06, 12.325], [6.95, 8.233, 19.653], [0.735, 5.586, 11.209], [7.714, 1.364, 15.178], [4.621, 8.751, 19.774], [5.047, 2.589, 18.538], [6.644, 3.146, 12.107]]}, "structure_after_r2SCAN": {"cell_angstrom": [10.5, 10.5, 30.0], "elements": "O O Si O Si O Si O O O O Si O Si O O Si O O O O O O Si O O O O Si O O O Si Si Si O O Si O O Si O Si O O Si Si O O Si O Si Si O Si Si O O O O O O O O O O O Si O O Si Si O O Hf Hf O O O Hf Hf O O O O Hf Hf O Hf O Hf Hf O O O O O O O Hf Hf O O O O O O O O O Hf Hf O O O Hf Hf O O Hf O Hf O O O O Hf O Hf Hf O Hf Hf O O O O O Hf O Hf O O O In O O Pa O O O O O O O In O O O Pa O O Pa Pa O O Pa Pa O O", "tags": "00001100111011010101000000110000100001011011001110101111010001100100101011122122111212212221211121221111211112211212122221222111222112221212122111111111111111111111111111", "positions_angstrom": [[2.664, 7.051, 7.649], [5.564, 3.476, 8.12], [6.219, 0.589, 7.15], [2.446, 10.055, 9.06], [5.335, 2.508, 11.462], [7.552, 10.032, 10.62], [6.163, 3.412, 6.62], [1.375, 8.033, 5.616], [1.859, 9.862, 16.616], [6.818, 6.606, 10.248], [10.46, 8.033, 12.168], [8.824, 4.387, 7.438], [5.56, 5.997, 12.474], [5.078, 0.81, 13.73], [7.292, 1.156, 8.262], [1.117, 3.659, 12.892], [5.41, 6.345, 6.126], [4.207, 6.882, 10.094], [6.736, 7.254, 5.817], [0.05, 10.12, 10.189], [0.376, 8.959, 7.868], [8.032, 5.595, 8.118], [9.531, 3.603, 8.678], [0.558, 3.048, 8.7], [3.46, 4.846, 8.698], [6.916, 9.828, 6.416], [4.373, 4.987, 15.193], [8.359, 1.98, 10.406], [0.179, 8.973, 6.269], [4.008, 6.889, 5.432], [3.392, 2.081, 8.72], [5.607, 4.732, 5.802], [0.449, 4.079, 11.523], [7.649, 8.38, 6.608], [3.836, 6.4, 8.576], [9.908, 4.815, 6.297], [5.872, 1.86, 6.153], [1.733, 8.37, 16.012], [5.21, 6.528, 7.725], [1.36, 7.851, 10.002], [8.283, 2.779, 11.813], [7.77, 8.082, 8.218], [5.486, 6.909, 11.132], [9.38, 6.952, 9.984], [9.162, 8.438, 5.97], [3.307, 0.58, 8.098], [7.996, 6.808, 9.182], [7.992, 8.71, 12.747], [4.432, 1.862, 12.65], [0.934, 4.253, 6.192], [2.523, 6.593, 20.704], [4.21, 3.451, 8.984], [7.251, 0.962, 9.856], [5.78, 1.358, 10.403], [1.07, 9.262, 9.27], [6.781, 9.435, 11.97], [0.987, 2.714, 5.57], [4.514, 3.562, 10.587], [1.383, 4.032, 7.721], [1.86, 5.415, 5.558], [4.829, 0.07, 7.846], [0.951, 3.124, 10.268], [5.403, 7.74, 17.626], [2.594, 0.757, 6.643], [7.766, 3.491, 6.638], [6.372, 0.225, 12.884], [0.278, 0.039, 5.763], [2.464, 6.873, 6.029], [5.552, 8.491, 11.607], [0.528, 1.597, 7.952], [0.229, 7.085, 10.878], [1.073, 1.298, 6.422], [3.018, 1.384, 18.757], [7.812, 1.84, 17.046], [3.986, 5.405, 20.223], [2.978, 8.754, 23.871], [1.508, 8.757, 22.477], [2.949, 8.808, 19.194], [9.479, 8.765, 22.27], [2.98, 1.752, 23.87], [1.462, 7.106, 19.142], [1.531, 7.141, 17.094], [10.73, 3.415, 20.647], [1.833, 10.505, 24.291], [5.284, 0.188, 20.505], [2.98, 5.25, 23.868], [10.896, 3.503, 22.755], [4.363, 10.023, 14.343], [8.233, 5.255, 23.855], [4.278, 7.002, 24.24], [5.642, 7.004, 22.765], [1.549, 3.322, 18.83], [4.276, 10.503, 24.246], [5.474, 3.692, 20.654], [3.254, 7.788, 15.546], [2.973, 3.535, 20.19], [9.479, 1.754, 22.273], [5.696, 1.679, 14.977], [1.511, 5.252, 22.472], [5.64, 10.504, 22.767], [9.518, 5.039, 20.135], [0.61, 5.158, 18.84], [8.743, 7.532, 16.851], [3.309, 5.799, 18.356], [4.225, 8.758, 22.285], [10.792, 10.486, 20.657], [10.077, 2.399, 15.202], [10.255, 6.956, 20.537], [2.951, 1.758, 15.135], [6.755, 8.755, 22.471], [5.644, 3.503, 22.764], [7.411, 3.591, 17.98], [7.828, 5.527, 19.163], [6.757, 1.752, 22.478], [8.264, 0.159, 19.986], [10.898, 7.004, 22.753], [9.19, 8.926, 20.145], [9.53, 7.007, 24.223], [7.087, 10.502, 24.289], [8.232, 8.755, 23.856], [9.483, 5.256, 22.27], [9.714, 4.416, 15.347], [1.832, 3.504, 24.291], [9.528, 10.507, 24.233], [4.229, 1.751, 22.284], [10.622, 8.732, 18.775], [5.088, 8.819, 15.791], [8.351, 3.199, 19.713], [8.234, 1.753, 23.86], [10.894, 10.507, 22.758], [4.277, 3.5, 24.24], [2.78, 5.526, 16.37], [9.522, 1.614, 20.17], [6.757, 5.255, 22.47], [7.088, 3.508, 24.286], [1.835, 7.001, 24.286], [5.319, 6.962, 20.503], [9.527, 3.506, 24.226], [7.219, 6.836, 17.824], [4.229, 5.25, 22.284], [4.474, 2.082, 20.126], [1.511, 1.755, 22.476], [7.089, 7.006, 24.284], [6.339, 7.312, 15.092], [1.478, 10.343, 18.629], [7.705, 3.54, 14.724], [7.179, 9.703, 15.542], [6.297, 5.268, 14.489], [2.713, 3.538, 17.176], [4.815, 10.22, 17.284], [9.128, 4.259, 17.147], [9.298, 4.016, 11.727], [8.775, 1.647, 12.861], [1.129, 0.49, 12.753], [6.56, 5.112, 16.839], [1.279, 2.037, 14.065], [0.434, 8.179, 15.039], [8.534, 5.967, 14.487], [9.449, 10.233, 14.382], [4.082, 1.736, 16.755], [1.095, 4.967, 15.514], [10.851, 1.714, 18.584], [8.744, 8.165, 14.897], [9.947, 10.131, 12.192], [7.387, 8.265, 19.328], [0.789, 5.618, 11.195], [8.069, 1.335, 15.105], [5.041, 8.847, 19.456], [5.41, 2.558, 18.25], [6.709, 3.194, 12.076]]}, "run_times": ["melt and quench of 2 cells with the learned potential PET-MAD, 64 runs (170 atoms): 4,447 to 6,312 s each on 4 vCPUs (AMD EPYC).", "r²SCAN relaxation, 128 runs (170 atoms): 335 to 3,341 s each on 16 vCPUs (AMD EPYC, Intel Xeon).", "HSE06 single point, 4 runs (170 atoms): 583 to 734 s each on 16 vCPUs (AMD EPYC)."]}